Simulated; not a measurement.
{"formula": "Pt2ZnAl", "space_group": "I4/mmm", "property": "plasma frequency and Fermi velocity", "method": {"name": "r²SCAN", "program": "The DFT code and BoltzTraP2 26.3.1", "known_error": "In our tests on 28 metals, its plasma frequencies missed the measured ones by 13% in the median and were mostly too high, most of all in the magnets Fe and FeSn, at 1.7 and 2.6 times the measured."}, "notes": ["BoltzTraP2 interpolated the bands from 301 irreducible k-points. The sums over the Fermi surface are at 300 K, without spin–orbit coupling. The plasma frequency is Drude's, unscreened. All electrons are taken to have one mean free path λ, which isn't calculated. Correlations that make electrons heavier are left out."], "caution": "The crystal's structure or ground state is in some doubt; see the notes after the results.", "values": {"plasma_frequency_eV": 7.45, "rms_fermi_velocity_1e5_m_per_s": 12.1, "resistivity_times_mean_free_path_1e-16_ohm_m2": 11.3, "lowest_plasma_frequency_eV": 6.1, "highest_plasma_frequency_eV": 9.6, "resistivity_times_mean_free_path_along_best_axis_1e-16_ohm_m2": 6.79, "resistivity_times_mean_free_path_along_worst_axis_1e-16_ohm_m2": 16.8}, "structure": {"cell": {"a": 4.006, "c": 7.079}, "sites": [["Pt", "4d", 0, 0.5, 0.25], ["Zn", "2a", 0, 0, 0], ["Al", "2b", 0, 0, 0.5]], "relaxed_in": "r²SCAN", "starting_structure": "a calculated one from the Alexandria database"}, "ground_state": {"method": "r²SCAN", "program": "dft", "energy_above_hull_meV_per_atom": 27, "magnetic_order": "none"}, "notes_on_the_results": {"notes": ["The plasma frequency is 6.10 eV in the ab plane and 9.60 along c, with a root mean square of 7.45. On their own k-mesh, these sums have 0.21 states per eV and atom at the Fermi level.", "The resistivity times λ is 16.8 × 10⁻¹⁶ Ω m² in the ab plane and 6.79 along c, with a harmonic mean of 11.3.", "The remaining notes are on the crystal's structure and ground state.", "Another structure of this formula, one from Alexandria in space group P4/mmm, lies 11 meV per atom below the crystal."]}, "run_times": {"this_property": ["r²SCAN single point with band energies, 3 runs (4 atoms, 800 k-points): from 6 s (bands at 163 k-points) to 10 s (bands at 320 k-points) on 4 vCPUs (AMD EPYC), summing to 24 s.", "BoltzTraP2, band interpolation and Boltzmann transport, 2 runs (4 atoms, 4 bands): 7 s (301 irreducible k-points) and 9 s (163 irreducible k-points) on 4 vCPUs (AMD EPYC).", "Together these used 2.7 vCPU-minutes."]}}